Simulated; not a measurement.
{"formula": "CeZnSi", "space_group": "P-6m2", "property": "magnetic ground state among collinear orders", "method": {"name": "r²SCAN", "program": "dft", "known_error": "On compounds of Ce, Yb and the actinides in our tests, it told rightly whether a magnet has a net moment or is an antiferromagnet in 29 of 41, and gave moments to 30 of 43 that have no magnetic order. Its competing phases and elements may have used any of our builds. Put on one zero, their energies agreed within 0.13 meV per atom in nine of ten, but about one magnetic run in fifty ended in another state."}, "notes": ["The moments are spins alone, and a site's is that within a sphere whose radius is about 0.4 of its atom's shortest bond.", "r²SCAN leaves the 4f electron of trivalent Ce at the Fermi level, which can make an insulator a metal. A partly filled 4f shell has several states in r²SCAN, and a calculation can end in one that is up to 0.1 eV per atom above the lowest.", "r²SCAN can give a metal moments that are too large, or that the real one lacks, and can choose the wrong order.", "The moment on Ce is the spin alone, without the orbital moment, which opposes the spin and is usually larger."], "caution": "Some of these results are doubtful; see the notes after them.", "structure": {"cell": {"a": 4.169, "c": 4.301}, "sites": [["Ce", "1a", 0, 0, 0], ["Zn", "1d", "1/3", "2/3", 0.5], ["Si", "1f", "2/3", "1/3", 0.5]], "relaxed_in": "r²SCAN", "starting_structure": "a calculated one from the Materials Project"}, "values": {"magnetic_order": "antiferromagnetic", "kind_of_order_is_decided_in_this_method": false, "net_moment_μB_per_formula_unit": 0.0, "site_moments_μB": {"Ce": [0.95, -0.95]}, "list_of_orders": [{"order": "the ground state's order (spins opposed in 2/3 of the Ce–Ce pairs at 4.16 Å, none at 4.27 Å and 1/3 at 7.21 Å)", "energy_meV_per_magnetic_atom": -51}, {"order": "parallel spins", "energy_meV_per_magnetic_atom": 0}, {"order": "spins opposed in 2/3 of the Ce–Ce pairs at 4.16 Å, none at 4.27 Å and 2/3 at 7.21 Å", "energy_meV_per_magnetic_atom": 14.6}, {"order": "spins opposed in 2/3 of the Ce–Ce pairs at 4.16 Å, all at 4.27 Å and 2/3 at 7.21 Å", "energy_meV_per_magnetic_atom": 21}]}, "ground_state": {"method": "r²SCAN", "program": "dft", "energy_above_hull_meV_per_atom": 18}, "notes_on_the_results": {"notes": ["By their coarse meshes of k-points, the list's energies can be several meV off.", "The crystal lies 18 meV per atom above another structure of this formula, one from our own calculations in space group P6_3/mmc.", "The magnetic order is undecided, since the states that were compared may fill their orbitals differently. The values are for the one that ends lowest. Spins are opposed in 2/3 of the Ce–Ce pairs at 4.17 Å and in none at 4.30 Å. The spins form (110) layers 2.1 Å apart, two up and two down.", "This is the lowest state found from six collinear starts. The list's distances and energies, per Ce, are from rougher runs with fewer k-points, on the structure relaxed from parallel spins. With the two compared states relaxed and with the full k-points, this state lies 52 meV per Ce below parallel spins. The list leaves out further states, from +21 up.", "In our runs on such 4f spins, the parallel order and the best opposed one mostly lie within a few meV, so a difference this large probably comes from another filling of the 4f orbitals. So the order is in doubt."]}}